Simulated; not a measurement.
{"series": "Capture at the levels of As_Si–P_Si in α-quartz SiO₂", "what_changes": "the charge", "about": "These values are gathered from the members' own records, and the series may have further members that aren't given here. A pair of members is compared in the methods that have both. The methods disagree on it if two put it in opposite orders, each by more than any stated margin, and it's otherwise too close to tell if one is within that margin. Signs are counted likewise. A percentage is null where the mean size is within the margin. Agreement between methods doesn't show that they're right.", "quantities": [{"quantity": "the level above the valence band, in eV", "methods_and_checks": ["DFT, in supercells of 120 to 224 sites, with the screened hybrid HSE06, r²SCAN with 1/ε∞ of exact exchange (DD-r²SCAN), the middle-range hybrid HISS and plain r²SCAN. Each has its own band edges and its own curves, along the line between the two charges' minima. A small v is a vacancy. HSE06's levels passed their lab check, missing 55 measured ones, mostly in Si, Ge and GaN, by 0.13 eV on average (10% of the gap), while HISS's and r²SCAN's failed it. HSE06's differences within a host missed by 0.14 eV, nearly their own mean size, its only three in oxides were about 0.4 eV too shallow, and no gate oxide or silicon nitride was checked."], "members": [{"member": "(+2/+1)", "note": "+1 is never the stable charge. Its own record has further notes.", "HSE06": 2.92, "DD-r²SCAN": 4.72, "HISS": 3.78, "r²SCAN": 1.89}, {"member": "(+1/0)", "note": "+1 is never the stable charge. Its own record has further notes.", "HSE06": 2.74, "DD-r²SCAN": 4.49, "HISS": 3.41, "r²SCAN": 1.91}, {"member": "(0/-1)", "note": "-1 is never the stable charge. Its own record has further notes.", "HSE06": 7.37, "r²SCAN": 6.41}], "agreement": {"margin": 0.03, "all methods": {"on_each_member's_sign": {"agree": 3, "disagree": 0}, "on_each_pair's_order": {"disagree": 0}}, "r²SCAN against HSE06": {"on_each_member's_sign": {"agree": 3, "disagree": 0}, "on_each_pair's_order": {"disagree": 0}, "mean_absolute_difference_as_percent_of_the_mean_size": 21.6, "mean_absolute_difference_in_changes_between_members_as_percent_of_their_mean_size": 4.3}, "DD-r²SCAN against HSE06": {"on_each_member's_sign": {"disagree": 0}, "on_each_pair's_order": {"disagree": 0}, "mean_difference": 1.77, "mean_absolute_difference_as_percent_of_the_mean_size": 62.7, "mean_absolute_difference_in_changes_between_members_as_percent_of_their_mean_size": 27.8}, "HISS against HSE06": {"on_each_member's_sign": {"disagree": 0}, "on_each_pair's_order": {"disagree": 0}, "mean_difference": 0.765, "mean_absolute_difference_as_percent_of_the_mean_size": 27.0, "mean_absolute_difference_in_changes_between_members_as_percent_of_their_mean_size": 105.6}}}, {"quantity": "the mean of the two charges' relaxation energies, in eV", "methods_and_checks": ["DFT, in supercells of 120 to 224 sites, with the screened hybrid HSE06, r²SCAN with 1/ε∞ of exact exchange (DD-r²SCAN), the middle-range hybrid HISS and plain r²SCAN. Each has its own band edges and its own curves, along the line between the two charges' minima. A small v is a vacancy. These missed their lab check: 20 in HSE06, mostly in GaN, were too large by 0.17 eV on average (53% of their mean), as an offset and not a factor, though changes within a host were good to 28%."], "members": [{"member": "(+2/+1)", "note": "+1 is never the stable charge. Its own record has further notes.", "HSE06": 2.66, "DD-r²SCAN": 3.1, "HISS": 3.0, "r²SCAN": 2.5}, {"member": "(+1/0)", "note": "+1 is never the stable charge. Its own record has further notes.", "HSE06": 1.82, "DD-r²SCAN": 2.1, "HISS": 2.03, "r²SCAN": 1.7}, {"member": "(0/-1)", "note": "-1 is never the stable charge. Its own record has further notes. HSE06's and r²SCAN's rest on an extended curve."}]}, {"quantity": "the classical barrier to capturing an electron, in eV, where the level is in the gap and the curves give one under 2.5", "methods_and_checks": ["DFT, in supercells of 120 to 224 sites, with the screened hybrid HSE06, r²SCAN with 1/ε∞ of exact exchange (DD-r²SCAN), the middle-range hybrid HISS and plain r²SCAN. Each has its own band edges and its own curves, along the line between the two charges' minima. A small v is a vacancy. These missed their lab check: half of 16 in HSE06 were 0.12 to 2.3 eV where the measured activation energy is under 0.09, so a high one doesn't show that the real capture is slow."], "members": [{"member": "(+2/+1)", "note": "+1 is never the stable charge. Its own record has further notes. HSE06's is not found, as the level stops moving."}, {"member": "(+1/0)", "note": "+1 is never the stable charge. Its own record has further notes."}, {"member": "(0/-1)", "note": "-1 is never the stable charge. Its own record has further notes. r²SCAN's rests on an extended curve."}]}, {"quantity": "the classical barrier to capturing a hole, in eV, where the level is in the gap and the curves give one under 2.5", "methods_and_checks": ["DFT, in supercells of 120 to 224 sites, with the screened hybrid HSE06, r²SCAN with 1/ε∞ of exact exchange (DD-r²SCAN), the middle-range hybrid HISS and plain r²SCAN. Each has its own band edges and its own curves, along the line between the two charges' minima. A small v is a vacancy. These missed their lab check: half of 16 in HSE06 were 0.12 to 2.3 eV where the measured activation energy is under 0.09, so a high one doesn't show that the real capture is slow."], "members": [{"member": "(+2/+1)", "note": "+1 is never the stable charge. Its own record has further notes.", "HSE06": 0.01, "HISS": 0.07, "r²SCAN": 0.05}, {"member": "(+1/0)", "note": "+1 is never the stable charge. Its own record has further notes. r²SCAN's rests on an extended curve.", "r²SCAN": 0.03}, {"member": "(0/-1)", "note": "-1 is never the stable charge. Its own record has further notes. HSE06's is over 2.5."}]}]}